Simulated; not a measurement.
{"molecule": "MoCl", "what": "How molybdenum monochloride ionises, takes up an electron and breaks into ions, in the gas", "formula": "ClMo", "about": "Each species is calculated as one molecule in vacuum, in its lowest form found. Molecules are chosen to fill series, and some have never been made.", "series": ["The ions of MCl, in the gas", "The ions of MoX, in the gas", "The ions of MoOₙCl, in the gas", "The ions of Mo(NtBu)ₙCl, in the gas", "The ions of MoCpₙCl, in the gas", "The ions of MoHₙCl, in the gas", "The ions of MoFₙCl, in the gas", "The ions of MoClₙ, in the gas", "The ions of MoClBrₙ, in the gas", "The ions of MoCl(CO)ₙ, in the gas", "The ions of MoCl(PMe3)ₙ, in the gas", "The ions of MoCl(NCMe)ₙ, in the gas", "Ions by the loss of Cl from MCl, in the gas", "Ions by the loss of X from MoX, in the gas", "Ions by the loss of Cl from MoOₙCl, in the gas", "Ions by the loss of Cl from Mo(NtBu)ₙCl, in the gas", "Ions by the loss of Cl from MoCpₙCl, in the gas", "Ions by the loss of Cl from MoHₙCl, in the gas", "Ions by the loss of Cl from MoFₙCl, in the gas", "Ions by the loss of Cl from MoClₙ, in the gas", "Ions by the loss of Cl from MoClBrₙ, in the gas", "Ions by the loss of Cl from MoCl(CO)ₙ, in the gas", "Ions by the loss of Cl from MoCl(PMe3)ₙ, in the gas", "Ions by the loss of Cl from MoCl(NCMe)ₙ, in the gas"], "method": {"program": "PySCF 2.15.1, with density fitting. Our own code converges most of its orbitals, by direct minimisation, moves the atoms, and does some of its sums in a faster order.", "structures": "Relaxed in ωB97X-D3(BJ) and def2-TZVP (def2-SVP on C and H past 12 atoms), with core potentials beyond Kr, and with diffuse s and p functions for an anion. Differences of its forces gave the harmonic vibrations. Hirshfeld's charges and spins rest on spherical, spin-restricted Hartree–Fock atoms in their ground configurations, with fractional fillings.", "search": "A neutral's shapes, conformers and spins were searched with the learned potential OrbMol-v2, and then with DFT. Each ion was relaxed in its likely spins, first in def2-SVP, from the neutral's structure, from forms that the potential proposed and, with up to 8 atoms, from stretched and bent ones. It's the lowest form that any start reached, even if its bonds changed. Other isomers weren't searched for, and may lie lower.", "energies": "Differences of single points on those structures, with all electrons and scalar relativity (X2C), in x2c-TZVPPall with diffuse s, p and d functions (on H, x2c-TZVPall with a diffuse s). Each electronic state is the lowest found in ωB97X-D3(BJ), and the other methods start from it. Open shells are unrestricted, and so is a singlet where that was found to lower it. The main method is ωB97M-V, whose VV10 term is added after convergence, and B2GP-PLYP is a double hybrid. Each species has the spin that is lowest in ωB97M-V, unless all three other functionals put another lower. PBE0, and r²SCAN more so, tend to spread a hole or an extra electron too widely, which makes such ions too stable. An anion counts only if it holds its electron, in ωB97M-V and at its own structure, since the energy of one that doesn't depends on the basis.", "CCSD(T)": "On BHandHLYP's determinant of the same state, in x2c-QZVPPall with diffuse s to f functions (on H, x2c-TZVPPall with diffuse s and p). The empty orbitals are cut to the natural ones with fillings over about 10⁻⁴, and MP2 adds the rest. The valence is correlated, with the outer core of groups 1 to 12 and the filled d shell of groups 13 and 14. It isn't extrapolated to a complete basis.", "shared_terms": "Every method's value includes the same spin–orbit shift, from two-component X2C with Boettger's screening, in a split-valence basis, with 30% exact and 70% non-collinear Slater exchange, whose spin part is scaled where a transition metal's spin would otherwise change. In tests that scaling itself lowered a state by up to 0.14 eV (2% of an ionisation energy), and which states had it isn't recorded. The shift can also miss much of a degenerate level's lowering, which matters most in small radicals of heavy metals. Adiabatic values and thresholds are for 0 K, with the same unscaled zero-point energies. Vertical ones have none. An affinity is positive where the anion lies below the neutral.", "neutrals_whose_search_was_refined_in_PBE0-D3(BJ)_in_dft": ["MoCl"]}, "checks_against_measurements": ["On 24 measured vertical ionisation energies of transition metals' compounds (d⁰ and d¹⁰ halides and oxides, metallocenes and two carbonyls), ωB97M-V is off by a mean of 0.22 eV (2.3%), which passes the limit of 5% that was set beforehand, as do its trends. It had no case like this one, so this counts as unchecked.", "On 23 measured adiabatic ionisation energies of transition metals' compounds (small oxides, carbonyls, Cp compounds and three monofluorides), ωB97M-V is off by a mean of 0.22 eV (2.9%), which passes the limit of 5% that was set beforehand, as do its trends. It had no case like this one, so this counts as unchecked.", "On 36 measured adiabatic electron affinities of transition metals' compounds (mostly oxides and carbonyls, with only two halides), ωB97M-V is off by a mean of 0.20 eV (9.8%), which passes the limit of 12% that was set beforehand, as do its trends. It had no case like this one, so this counts as unchecked.", "On 14 measured vertical detachment energies (two thirds of them of metal halides' closed-shell anions), ωB97M-V is off by a mean of 0.13 eV (2.7%), but that is too few to judge. It gave no value for 1 more. Its mean signed error is -2.0%, and its largest is 0.22 eV. Its differences between related molecules are 17% off, and 5 of the 5 that are clearly not zero have the right sign. The other methods' mean errors are PBE0-D3(BJ) 11.1% on 14, r²SCAN-D4 15.0% on 14, B2GP-PLYP-D3(BJ) 5.4% on 14, CCSD(T) 1.2% on 14.", "On 16 measured thresholds of dissociative ionisation (of halomethanes, three hydrides and three carbonyls), ωB97M-V is off by a mean of 0.25 eV (2.1%), which passes the limit of 3% that was set beforehand, as do its trends. It had no case like this one, so this counts as unchecked.", "Vertical affinities and the other thresholds have no check of their own."], "check_of_the_search": "120 of these molecules, of up to 25 atoms, were drawn at random and calculated again from other starts, with twice the search. Of 63 main-group ones, 59 kept their ionisation energies and adiabatic affinity within 0.05 eV (about 0.5% of an ionisation energy), and in 1 a value changed by over 0.2 eV or only one search found the ion. Of 57 with a transition metal, 54 kept their ionisation energies and adiabatic affinity within 0.05 eV (about 0.5% of an ionisation energy), and in none a value changed by over 0.2 eV or only one search found the ion.", "check_in_a_second_code": "Psi4 1.11 repeated ωB97M-V's single points for 56 small molecules drawn at random, from its own first guess and with no search for the electronic state. Of 99 adiabatic ionisation energies and affinities, 88 agree within 0.02 eV (about 0.2% of an ionisation energy, or 1% of an affinity), and 9 differ by over 0.1 eV. In 8 of those Psi4's total energies are the higher, as they would be if it stopped in a higher state. The median difference is 0.3 meV. ", "doubts": ["Some of these results are doubtful; see the notes after them."], "ionisation": {"vertical_ionisation_energy": {"eV": {"ωB97M-V": 8.03, "PBE0-D3(BJ)": 8.19, "r²SCAN-D4": 8.35, "B2GP-PLYP-D3(BJ)": 8.07, "CCSD(T)": 8.17}, "agreement": "They agree on its sign, and span 0.32 eV (4% of ωB97M-V's).", "of_which_eV": {"spin–orbit": -0.05}}, "adiabatic_ionisation_energy": {"eV": {"ωB97M-V": 7.99, "PBE0-D3(BJ)": 8.14, "r²SCAN-D4": 8.31, "B2GP-PLYP-D3(BJ)": 8.03, "CCSD(T)": 8.14}, "agreement": "They agree on its sign, and span 0.32 eV (4% of ωB97M-V's).", "of_which_eV": {"zero-point": 0.01, "spin–orbit": -0.05}}, "the_ion's_relaxation_from_the_neutral's_structure_in_ωB97M-V_eV": -0.05, "the_orbital_that_is_emptied_in_ωB97M-V": {"percent_on": {"Mo 5s": 47, "Mo 4d": 45, "Cl 3p": 5}, "rms_radius_Å": 1.6, "without_that_electron_it_is_a": "quintet"}}, "attachment": {"vertical_electron_affinity": {"eV": {"ωB97M-V": 0.92, "PBE0-D3(BJ)": 0.97, "r²SCAN-D4": 1.0, "B2GP-PLYP-D3(BJ)": 0.89, "CCSD(T)": 1.04}, "agreement": "They agree on its sign, and span 0.15 eV (16% of ωB97M-V's).", "of_which_eV": {"spin–orbit": 0.0}}, "adiabatic_electron_affinity": {"eV": {"ωB97M-V": 1.12, "PBE0-D3(BJ)": 1.14, "r²SCAN-D4": 1.17, "B2GP-PLYP-D3(BJ)": 1.08, "CCSD(T)": 1.23}, "agreement": "They agree on its sign, and span 0.15 eV (13% of ωB97M-V's).", "of_which_eV": {"zero-point": 0.01, "spin–orbit": 0.0}}, "anion's_vertical_detachment_energy": {"eV": {"ωB97M-V": 1.29, "PBE0-D3(BJ)": 1.35, "r²SCAN-D4": 1.39, "B2GP-PLYP-D3(BJ)": 1.27, "CCSD(T)": 1.42}, "agreement": "They agree on its sign, and span 0.15 eV (12% of ωB97M-V's).", "of_which_eV": {"spin–orbit": 0.0}}, "the_ion's_relaxation_from_the_neutral's_structure_in_ωB97M-V_eV": -0.19, "the_extra_electron's_orbital_in_the_relaxed_anion_in_ωB97M-V": {"percent_on": {"Mo 5s": 45, "Mo 4d": 22, "Cl 3p": 10, "beyond the free atoms' filled and partly filled shells": 20}, "rms_radius_Å": 2.3, "without_that_electron_it_is_a": "sextet"}}, "breaking": {"a_threshold_is": "The least energy that an electron has to bring, for two parts at rest in their lowest forms. An ion can appear later than that, since no barrier or rate of breaking is calculated, and attachment happens only at the molecule's resonances, which aren't calculated either. A negative threshold means that the step gives out energy. To break a bond into neutrals or an ion pair, an electron usually has to excite the molecule first, which can take several eV more than the energy given. Only the breaks that are listed were calculated, and another, such as one within a ligand or the loss of H2 or HX, may need less.", "breaks": [{"parts": [{"species": "Mo", "name": "molybdenum atom", "spins": {"Mo": "septet", "Mo⁺": "sextet", "Mo⁻": "sextet"}, "in_ωB97M-V_eV": {"adiabatic ionisation energy": 6.91, "adiabatic electron affinity": 0.62}}, {"species": "Cl", "name": "chlorine atom", "spins": {"Cl": "doublet", "Cl⁺": "triplet", "Cl⁻": "singlet"}, "in_ωB97M-V_eV": {"adiabatic ionisation energy": 12.99, "adiabatic electron affinity": 3.59}}], "thresholds": [{"bond dissociation energy at 0 K": "MoCl → Mo + Cl", "eV": {"ωB97M-V": 3.85, "PBE0-D3(BJ)": 3.75, "r²SCAN-D4": 3.77, "B2GP-PLYP-D3(BJ)": 3.84, "CCSD(T)": 3.72}, "agreement": "They agree on its sign, and span 0.13 eV (3% of ωB97M-V's).", "of_which_eV": {"zero-point": -0.02, "spin–orbit": -0.04}}, {"dissociative ionisation": "e⁻ + MoCl → Mo⁺ + Cl + 2 e⁻", "eV": {"ωB97M-V": 10.76, "PBE0-D3(BJ)": 10.94, "r²SCAN-D4": 11.25, "B2GP-PLYP-D3(BJ)": 10.81, "CCSD(T)": 10.81}, "agreement": "They agree on its sign, and span 0.49 eV (5% of ωB97M-V's).", "of_which_eV": {"zero-point": -0.02, "spin–orbit": -0.04}, "dissociation_energy_of_MoCl⁺_into_these_in_ωB97M-V_eV": 2.77}, {"dissociative ionisation": "e⁻ + MoCl → Mo + Cl⁺ + 2 e⁻", "eV": {"ωB97M-V": 16.83, "PBE0-D3(BJ)": 16.72, "r²SCAN-D4": 16.8, "B2GP-PLYP-D3(BJ)": 16.73, "CCSD(T)": 16.62}, "agreement": "They agree on its sign, and span 0.21 eV (1% of ωB97M-V's).", "of_which_eV": {"zero-point": -0.02, "spin–orbit": -0.01}, "dissociation_energy_of_MoCl⁺_into_these_in_ωB97M-V_eV": 8.84}, {"dissociative attachment": "e⁻ + MoCl → Mo⁻ + Cl", "eV": {"ωB97M-V": 3.23, "PBE0-D3(BJ)": 3.4, "r²SCAN-D4": 3.44, "B2GP-PLYP-D3(BJ)": 3.27, "CCSD(T)": 3.02}, "agreement": "They agree on its sign, and span 0.42 eV (13% of ωB97M-V's).", "of_which_eV": {"zero-point": -0.02, "spin–orbit": -0.04}, "dissociation_energy_of_MoCl⁻_into_these_in_ωB97M-V_eV": 4.35}, {"dissociative attachment": "e⁻ + MoCl → Mo + Cl⁻", "eV": {"ωB97M-V": 0.26, "PBE0-D3(BJ)": 0.23, "r²SCAN-D4": 0.2, "B2GP-PLYP-D3(BJ)": 0.33, "CCSD(T)": 0.2}, "agreement": "They agree on its sign, and span 0.13 eV (50% of ωB97M-V's).", "of_which_eV": {"zero-point": -0.02, "spin–orbit": 0.0}, "dissociation_energy_of_MoCl⁻_into_these_in_ωB97M-V_eV": 1.38}, {"ion pair": "e⁻ + MoCl → Mo⁺ + Cl⁻ + e⁻", "eV": {"ωB97M-V": 7.18, "PBE0-D3(BJ)": 7.42, "r²SCAN-D4": 7.67, "B2GP-PLYP-D3(BJ)": 7.3, "CCSD(T)": 7.28}, "agreement": "They agree on its sign, and span 0.49 eV (7% of ωB97M-V's).", "of_which_eV": {"zero-point": -0.02, "spin–orbit": 0.0}}]}], "notes": ["In ωB97M-V the lowest dissociative ionisation here is e⁻ + MoCl → Mo⁺ + Cl + 2 e⁻, at 10.76 eV. It's the lowest in the other methods too.", "In ωB97M-V the lowest dissociative attachment here is e⁻ + MoCl → Mo + Cl⁻, at 0.26 eV. It's the lowest in the other methods too."]}, "structures": [{"species": "MoCl", "spin": "sextet", "⟨S²⟩_in_ωB97M-V": 8.76, "in_ωB97X-D3(BJ)": {"parts": [{"part": "Mo", "count": 1, "Hirshfeld_charge_e": 0.32, "Hirshfeld_spin": 4.85}, {"part": "Cl", "count": 1, "distances_Å": {"Mo–Cl": 2.291}, "Hirshfeld_charge_e": -0.32, "Hirshfeld_spin": 0.15}], "zero_point_energy_eV": 0.024, "harmonic_wavenumbers_cm⁻¹": "379", "atoms_Å": "Mo 0.000 0.000 0.000; Cl -2.259 0.000 -0.382"}}, {"species": "MoCl⁺", "spin": "quintet", "⟨S²⟩_in_ωB97M-V": 6.01, "spins_relaxed": ["singlet", "triplet", "quintet", "septet"], "starts_relaxed": {"by DFT": 7}, "in_ωB97X-D3(BJ)": {"parts": [{"part": "Mo", "count": 1, "Hirshfeld_charge_e": 1.09, "Hirshfeld_spin": 3.79}, {"part": "Cl", "count": 1, "distances_Å": {"Mo–Cl": 2.21}, "Hirshfeld_charge_e": -0.1, "Hirshfeld_spin": 0.21}], "zero_point_energy_eV": 0.029, "harmonic_wavenumbers_cm⁻¹": "466", "atoms_Å": "Mo 0.000 0.000 0.000; Cl -2.191 0.004 -0.294"}}, {"species": "MoCl⁻", "spin": "septet", "⟨S²⟩_in_ωB97M-V": 12.0, "spins_relaxed": ["singlet", "triplet", "quintet", "septet"], "electronic_energies_of_other_low_spins_over_this_one_eV": {"quintet": {"ωB97M-V": 0.1, "PBE0-D3(BJ)": 0.37, "r²SCAN-D4": 0.45, "B2GP-PLYP-D3(BJ)": 0.18, "note": "This is a mixture of spins (⟨S²⟩ is 6.50 in ωB97M-V), so the pure quintet's gap may differ much."}}, "starts_relaxed": {"by DFT": 10}, "in_ωB97X-D3(BJ)": {"parts": [{"part": "Mo", "count": 1, "Hirshfeld_charge_e": -0.47, "Hirshfeld_spin": 5.85}, {"part": "Cl", "count": 1, "distances_Å": {"Mo–Cl": 2.497}, "Hirshfeld_charge_e": -0.53, "Hirshfeld_spin": 0.15}], "zero_point_energy_eV": 0.015, "harmonic_wavenumbers_cm⁻¹": "242", "atoms_Å": "Mo 0.000 0.000 0.000; Cl -2.471 0.070 -0.349"}}], "notes_on_the_results": {"doubts": ["The quintet of MoCl⁻ lies too close to its septet to be sure of its spin."]}, "run_times": ["ωB97X-D3(BJ) relaxations of a neutral species, with its vibrations, and its single points in four functionals and with spin–orbit coupling, and its ions at that structure, its Hartree–Fock orbitals and its dipole in small fields, in PySCF, 3 runs (1 to 2 atoms): 20 to 183 s each on 4 vCPUs (AMD EPYC).", "CCSD(T) in a quadruple-zeta basis, in PySCF, 3 runs (2 atoms): 37 to 220 s each on 8 vCPUs (AMD EPYC, Intel Xeon).", "ωB97X-D3(BJ) relaxations of a cation, with its vibrations, and its single points in four functionals and with spin–orbit coupling, in PySCF, 3 runs (1 to 2 atoms): 14 to 115 s each on 4 vCPUs (AMD EPYC).", "ωB97X-D3(BJ) relaxations of an anion, with its vibrations, and its single points in four functionals and with spin–orbit coupling, in PySCF, 3 runs (1 to 2 atoms): 13 to 172 s each on 4 vCPUs (AMD EPYC).", "CCSD(T) in a quadruple-zeta basis, in PySCF, 6 runs (1 atoms): 6 to 31 s each on 4 vCPUs (AMD EPYC)."]}